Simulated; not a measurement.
{"formula": "Co2GeF8", "space_group": "P-1", "property": "electric field gradients and quadrupole couplings", "method": {"name": "r²SCAN+U (U = 2.3 eV on Co)", "program": "dft", "known_error": "In our tests on 74 crystals, none a known magnet or with a U, 83 quadrupole couplings lay typically 10% from the measured ones, but small ones can be far off, and in four salts with nearly degenerate d orbitals Fe's Mössbauer splittings were mostly 1.6 to 3 times too large."}, "notes": ["The gradients are for atoms at rest. Vzz is the tensor's principal value of largest size. A coupling is the size of eQVzz/h, for the isotope's tabulated quadrupole moment Q (Stone, IAEA, INDC(NDS)-0833, 2021). A site's number counts its element's sites in the structure's order.", "The gradients are those of the magnetic state, whose order, uneven filling of the orbitals or slight distortion can give a site a gradient or an asymmetry that the structure's symmetry forbids. Where it makes a site's atoms differ, the largest is given. An NQR line leaves out the hyperfine field of that order, which would split it.", "The remaining notes are on the crystal's structure and ground state.", "The crystal's structure is within 0.1 Å of space group C2/m.", "In our tests on five chlorides and bromides, the gap in r²SCAN with a U was up to 1.5 eV too narrow. We have tested no fluoride, whose gap may be several eV too narrow.", "r²SCAN+U can choose the wrong magnetic order, or give one to a crystal that really has none.", "With a U, an order of the d orbitals can distort a crystal far more than it really does."], "caution": "The crystal's structure or ground state is in some doubt; see the notes after the results.", "structure": {"cell": {"a": 4.255, "b": 5.566, "c": 5.596, "alpha": 73.04, "beta": 88.71, "gamma": 88.12}, "sites": [["Co", "2i", 0.2553, 0.3744, 0.3792], ["Ge", "1a", 0, 0, 0], ["F", "2i", 0.2205, 0.0938, 0.7097], ["F", "2i", 0.2275, 0.7107, 0.0979], ["F", "2i", 0.2562, 0.6003, 0.604], ["F", "2i", 0.2591, 0.1576, 0.1504]], "relaxed_in": "r²SCAN+U (U = 2.3 eV on Co)", "starting_structure": "a calculated one from the Alexandria database"}, "values": {"sites": {"Co": {"Vzz_1e21_V_per_m2": 8.12, "asymmetry": 0.72, "Vzz_axis": "at 67° to its shortest bond (to F)", "isotope": "59Co", "quadrupole_coupling_size_MHz": 82.4, "highest_NQR_line_MHz": 16.7}, "Ge": {"Vzz_1e21_V_per_m2": 2.37, "asymmetry": 0.25, "isotope": "73Ge", "quadrupole_coupling_size_MHz": 11.3, "highest_NQR_line_MHz": 1.87}, "F1": {"Vzz_1e21_V_per_m2": 16.5, "asymmetry": 0.16}, "F2": {"Vzz_1e21_V_per_m2": 16.6, "asymmetry": 0.16}, "F3": {"Vzz_1e21_V_per_m2": -8.46, "asymmetry": 0.73}, "F4": {"Vzz_1e21_V_per_m2": 16.4, "asymmetry": 0.12}}}, "ground_state": {"method": "r²SCAN+U", "program": "dft", "energy_above_hull_meV_per_atom": 68, "magnetic_order": "antiferromagnetic"}, "notes_on_the_results": {"notes": ["By Löwdin's projections, Co's d orbitals hold 7.17 electrons, and dxy + dx²−y² − (dxz + dyz)/2 − dz² is +0.27, with z along the axis of Vzz. These counts move charge from anions to cations, so they compare only between sites with like neighbours, and to about 0.03 electron. A positive imbalance makes Vzz more positive, but uneven p orbitals, which aren't counted, often outweigh it.", "The remaining notes are on the crystal's structure and ground state.", "The crystal's relaxation began in space group C2/m with 11 atoms in the primitive cell, and didn't keep that symmetry.", "The electrons with a U may settle in several states, and this is the lowest that a search found in this cell."]}, "run_times": {"this_property": ["r²SCAN+U single point with electric field gradients (22 atoms, 168 k-points, spin-polarised): 48 s on 16 vCPUs (AMD EPYC).", "r²SCAN+U single point (22 atoms, 168 k-points, spin-polarised): 52 s on 16 vCPUs (AMD EPYC).", "Together these used 27 vCPU-minutes."]}}